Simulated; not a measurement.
{"formula": "Cs6CdO4", "space_group": "P6_3mc", "property": "electric field gradients and quadrupole couplings", "method": {"name": "r²SCAN+rVV10", "program": "dft", "known_error": "In our tests on 74 crystals, 83 quadrupole couplings of various elements lay typically 10% from the measured ones, and within 25% four times in five, though small ones can be far off."}, "notes": ["The gradients are for atoms at rest. Vzz is the tensor's principal value of largest size. A coupling is the size of eQVzz/h, for the isotope's tabulated quadrupole moment Q (Stone, IAEA, INDC(NDS)-0833, 2021). A site's number counts its element's sites in the structure's order.", "The remaining notes are on the crystal's structure and ground state.", "The gap of an oxide of Zn, Cd, In or tetravalent Sn in r²SCAN+rVV10 is often half the real one."], "structure": {"cell": {"a": 9.587, "c": 7.066}, "sites": [["Cs", "6c", 0.139, 0.861, 0], ["Cs", "6c", 0.4601, 0.5399, 0.3397], ["Cd", "2b", "1/3", "2/3", 0.7392], ["O", "2b", "1/3", "2/3", 0.0492], ["O", "6c", 0.2026, 0.7974, 0.6346]], "relaxed_in": "r²SCAN+rVV10", "starting_structure": "a calculated one from the Alexandria database"}, "values": {"sites": {"Cs1": {"Vzz_1e21_V_per_m2": 13.8, "asymmetry": 0.44, "isotope": "133Cs", "quadrupole_coupling_size_MHz": 1.15, "highest_NQR_line_MHz": 0.241}, "Cs2": {"Vzz_1e21_V_per_m2": -8.95, "asymmetry": 0.5, "isotope": "133Cs", "quadrupole_coupling_size_MHz": 0.742, "highest_NQR_line_MHz": 0.155}, "Cd": {"Vzz_1e21_V_per_m2": -3.13, "asymmetry": 0.0}, "O1": {"Vzz_1e21_V_per_m2": 3.9, "asymmetry": 0.0, "Vzz_axis": "along c (towards a neighbouring Cd)", "isotope": "17O", "quadrupole_coupling_size_MHz": 2.41, "highest_NQR_line_MHz": 0.724}, "O2": {"Vzz_1e21_V_per_m2": 6.22, "asymmetry": 0.15, "Vzz_axis": "towards a neighbouring Cd", "isotope": "17O", "quadrupole_coupling_size_MHz": 3.85, "highest_NQR_line_MHz": 1.15}}}, "ground_state": {"method": "r²SCAN+rVV10", "program": "dft", "energy_above_hull_meV_per_atom": 2, "magnetic_order": "none"}, "notes_on_the_results": {"notes": ["By Löwdin's projections, O1's p orbital along the axis of Vzz holds 1.63 electrons, and the two across it 1.68 each on average; O2's p orbital along the axis of Vzz holds 1.60 electrons, and the two across it 1.69 each on average. These counts move charge from anions to cations, so they compare only between sites with like neighbours, and to about 0.03 electron. In our tests an imbalance of under 0.2 electron followed the gradient poorly."]}, "run_times": {"this_property": ["r²SCAN+rVV10 single point with electric field gradients (22 atoms, 96 k-points): 21 s on 16 vCPUs (Intel Xeon).", "r²SCAN+rVV10 single point (22 atoms, 96 k-points): 39 s on 16 vCPUs (Intel Xeon).", "Together these used 16 vCPU-minutes."]}}